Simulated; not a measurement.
{"material": "amorphous Al₀.₆Nb₀.₄O₁.₉ on GaAs", "family": "amorphous insulators on silicon, germanium and other cubic channels", "design": {"channel": "GaAs", "host": "Al", "guest": "Nb", "share": 0.4, "nitrogen": 0}, "what": "one periodic stack of amorphous Al₀.₆Nb₀.₄O₁.₉ and GaAs(001), with two interfaces", "formula": "Al29Ga48Nb19As40O103", "method": "A stack is periodic, with two abrupt interfaces on GaAs(001), and has no native oxide, interlayer, hydrogen or fixed charge. Both of the channel's faces end in Ga. The insulator has just enough extra anions to take the electrons of the faces' cut bonds. The insulator was melted and quenched between the faces by the learned potential PET-MAD, with every mass set to 25 u, under restraints that keep the channel whole, its back bonds free of anions, the anions apart and the film unpolarised. Then r²SCAN relaxed it for up to about eight steps at one k-point, with the channel's inner planes held, and lined up the two sides by the potentials at their atoms. The insulator's edges are medians over 6 cells of the glass alone, which PET-MAD quenched and r²SCAN relaxed. They are from PBE0 with 1/ε∞ of exact exchange, in one snapshot of PET-MAD's zero-point and 300 K vibrations. The channel's edges are HSE06's at r²SCAN's lattice, with the valence edge raised as spin–orbit coupling raises r²SCAN's. The code is our DFT code, but for the channel's lattice and spin–orbit shift and the glass's ε∞, which are VASP's.", "check_against_measurements": {"summary": "This method failed its check, against internal photoemission from one group on 12 channels and photoemission from seven groups on silicon. Between channels, a change in the insulator's conduction edge over the channel's valence edge was 0.68 eV off (root mean square), where 0.5 was allowed and predicting no change gives 0.70. A change of insulator was 0.69 eV off for electrons, against 0.64, and 0.87 for holes, against 0.92. Without silica, both were about twice as far off as predicting no change. Against internal photoemission, the conduction edges of insulators other than silica lay 0.5 eV too low on silicon, on average, and 0.5 eV too high on germanium. Barriers for holes were 0.7 eV too high on average, and Al₂O₃'s and HfO₂'s on silicon 0.9 to 2.3 eV too high. Nine of the alloy channels weren't compared, SiGe among them. The channel's gap, which the barrier for electrons subtracts, is unchecked, as are the density, the permittivity and the bonds.", "properties": {}}, "caveats": ["The potential feels no long-range field, and it sets where the ions near the interface end up, and so the interface's dipole. Melting eight pairs again in r²SCAN moved their mean barriers by up to 0.7 eV, and the standard errors leave that out.", "A stack has a gap if r²SCAN gives it over 0.3 eV at its one k-point. The others are averaged in, and the mean is unsound if they are the majority.", "By our own rule, a cell is partly crystallised if its cations' strongest Bragg peak is over half a perfect crystal's. Glassy ones have 0.15 to 0.4 of it, and some lie between.", "The hybrid's gaps of these glasses can miss those of real films by about 2 eV either way. Silica's is 9.9 eV against a measured 8.9 (Afanas'ev and Stesmans, 2000)."], "against_photoemission": "This very pair wasn't compared. In the check's Al₂O₃ on GaAs, the insulator's conduction edge over the channel's valence edge is 0.12 eV below one group's measured value, and the barrier for holes is 1.19 eV above what follows from that group's gap of the insulator. This design may miss by another amount.", "this_stack": {"electron_barrier_ev": 1.388, "hole_barrier_ev": 3.666, "r2scan_gap_at_one_k_point_ev": 1.521}, "mean_of_all_stacks": {"electron_barrier_ev": 1.296, "hole_barrier_ev": 3.758, "percent_with_a_gap": 100.0}, "partly_crystallised": false, "strongest_bragg_peak_of_the_cations": 0.163, "mean_atom_of_the_channel_faces": {"bonds_to_insulator_anions": 2.0, "bonds_to_insulator_cations": 0.25, "bonds_along_the_face": 0.0, "share_with_under_four_bonds": 0.0}, "largest_force_left_ev_angstrom": 0.094, "quench_ps": 13.8, "structure_from_learned_potential": {"lattice_angstrom": [[11.336, 0.0, 0.0], [0.0, 11.336, 0.0], [0.0, 0.0, 33.491]], "sites_fractional": [["Ga", 0.9731, 0.0087, 0.4294], ["Ga", 0.2697, 0.2407, 0.426], ["Ga", 0.0299, 0.5343, 0.4206], ["Ga", 0.2434, 0.7448, 0.4042], ["Ga", 0.522, 0.0441, 0.419], ["Ga", 0.7599, 0.2517, 0.4243], ["Ga", 0.4711, 0.4704, 0.4232], ["Ga", 0.7593, 0.7633, 0.4223], ["As", 0.1329, 0.3733, 0.3849], ["As", 0.3844, 0.1392, 0.3756], ["As", 0.1183, 0.8996, 0.3813], ["As", 0.3829, 0.6137, 0.3755], ["As", 0.6336, 0.3848, 0.3841], ["As", 0.8822, 0.136, 0.3798], ["As", 0.6203, 0.8796, 0.3827], ["As", 0.883, 0.6367, 0.3801], ["Ga", 0.0091, 0.2588, 0.3389], ["Ga", 0.2542, 0.008, 0.338], ["Ga", 0.0052, 0.7603, 0.3381], ["Ga", 0.2478, 0.4936, 0.3375], ["Ga", 0.5129, 0.2611, 0.3371], ["Ga", 0.7505, 0.0016, 0.3397], ["Ga", 0.5044, 0.7536, 0.3379], ["Ga", 0.7558, 0.509, 0.3395], ["As", 0.125, 0.125, 0.2962], ["As", 0.375, 0.375, 0.2962], ["As", 0.125, 0.625, 0.2962], ["As", 0.375, 0.875, 0.2962], ["As", 0.625, 0.125, 0.2962], ["As", 0.875, 0.375, 0.2962], ["As", 0.625, 0.625, 0.2962], ["As", 0.875, 0.875, 0.2962], ["Ga", 0.0, 0.0, 0.2539], ["Ga", 0.25, 0.25, 0.2539], ["Ga", 0.0, 0.5, 0.2539], ["Ga", 0.25, 0.75, 0.2539], ["Ga", 0.5, 0.0, 0.2539], ["Ga", 0.75, 0.25, 0.2539], ["Ga", 0.5, 0.5, 0.2539], ["Ga", 0.75, 0.75, 0.2539], ["As", 0.125, 0.375, 0.2116], ["As", 0.375, 0.125, 0.2116], ["As", 0.125, 0.875, 0.2116], ["As", 0.375, 0.625, 0.2116], ["As", 0.625, 0.375, 0.2116], ["As", 0.875, 0.125, 0.2116], ["As", 0.625, 0.875, 0.2116], ["As", 0.875, 0.625, 0.2116], ["Ga", 0.0, 0.25, 0.1692], ["Ga", 0.25, 0.0, 0.1692], ["Ga", 0.0, 0.75, 0.1692], ["Ga", 0.25, 0.5, 0.1692], ["Ga", 0.5, 0.25, 0.1692], ["Ga", 0.75, 0.0, 0.1692], ["Ga", 0.5, 0.75, 0.1692], ["Ga", 0.75, 0.5, 0.1692], ["As", 0.125, 0.125, 0.1269], ["As", 0.375, 0.375, 0.1269], ["As", 0.125, 0.625, 0.1269], ["As", 0.375, 0.875, 0.1269], ["As", 0.625, 0.125, 0.1269], ["As", 0.875, 0.375, 0.1269], ["As", 0.625, 0.625, 0.1269], ["As", 0.875, 0.875, 0.1269], ["Ga", 0.0019, 0.9983, 0.0854], ["Ga", 0.2478, 0.2581, 0.0808], ["Ga", 0.002, 0.4972, 0.0831], ["Ga", 0.2553, 0.7501, 0.0844], ["Ga", 0.4959, 0.0016, 0.0835], ["Ga", 0.7471, 0.2543, 0.083], ["Ga", 0.4933, 0.5019, 0.0818], ["Ga", 0.7446, 0.7556, 0.0846], ["As", 0.1194, 0.38, 0.0342], ["As", 0.3726, 0.1277, 0.0395], ["As", 0.1311, 0.8761, 0.0432], ["As", 0.367, 0.6282, 0.0375], ["As", 0.6179, 0.3771, 0.0381], ["As", 0.8833, 0.1284, 0.0441], ["As", 0.6118, 0.8706, 0.0406], ["As", 0.8737, 0.6294, 0.0458], ["Ga", 0.0107, 0.2241, 0.9933], ["Ga", 0.2203, 0.0239, 0.9992], ["Ga", 0.0122, 0.7397, 0.0052], ["Ga", 0.2196, 0.5332, 0.9905], ["Ga", 0.5203, 0.2231, 0.9956], ["Ga", 0.7384, 0.0145, 0.0099], ["Ga", 0.5145, 0.7202, 0.9919], ["Ga", 0.7311, 0.5293, 0.0031], ["Al", 0.3827, 0.8371, 0.6553], ["Al", 0.5441, 0.0384, 0.6923], ["O", 0.4596, 0.3174, 0.749], ["Al", 0.5502, 0.8255, 0.9036], ["O", 0.1332, 0.0938, 0.603], ["O", 0.7772, 0.2883, 0.5544], ["O", 0.9356, 0.4477, 0.615], ["O", 0.5302, 0.8169, 0.8531], ["Al", 0.0824, 0.4891, 0.5162], ["Al", 0.8146, 0.9676, 0.4883], ["Nb", 0.5598, 0.5767, 0.7401], ["O", 0.5298, 0.9713, 0.9218], ["O", 0.3681, 0.6163, 0.8708], ["O", 0.754, 0.8527, 0.6642], ["O", 0.2993, 0.2216, 0.9024], ["O", 0.0355, 0.8768, 0.6461], ["O", 0.5578, 0.2737, 0.5128], ["O", 0.645, 0.1439, 0.4388], ["Al", 0.6515, 0.011, 0.7803], ["Nb", 0.9908, 0.8033, 0.529], ["Nb", 0.8842, 0.3947, 0.9205], ["O", 0.125, 0.316, 0.6185], ["Nb", 0.4525, 0.8196, 0.5541], ["Nb", 0.3795, 0.0722, 0.9174], ["O", 0.4076, 0.3497, 0.6621], ["O", 0.114, 0.8527, 0.4925], ["O", 0.048, 0.6532, 0.5111], ["Al", 0.0361, 0.6323, 0.9207], ["O", 0.0121, 0.3263, 0.6985], ["Nb", 0.599, 0.3029, 0.7839], ["Al", 0.6125, 0.7444, 0.8181], ["Al", 0.2433, 0.6024, 0.6587], ["O", 0.7855, 0.0111, 0.8096], ["Nb", 0.2393, 0.6932, 0.8531], ["Al", 0.3598, 0.4493, 0.4957], ["O", 0.2422, 0.4439, 0.7632], ["O", 0.7693, 0.2784, 0.7767], ["O", 0.9352, 0.458, 0.5385], ["Nb", 0.6676, 0.949, 0.6246], ["O", 0.6472, 0.445, 0.7491], ["O", 0.7826, 0.7673, 0.8253], ["Nb", 0.9198, 0.2739, 0.7981], ["Al", 0.327, 0.1291, 0.7527], ["O", 0.624, 0.8564, 0.7753], ["O", 0.7584, 0.9722, 0.9547], ["Al", 0.085, 0.2049, 0.7217], ["Al", 0.6365, 0.0866, 0.934], ["O", 0.3778, 0.4641, 0.5474], ["O", 0.3448, 0.0345, 0.8658], ["O", 0.1323, 0.6576, 0.4338], ["O", 0.6521, 0.6846, 0.7113], ["O", 0.3003, 0.7034, 0.5382], ["O", 0.2177, 0.0156, 0.7606], ["O", 0.5728, 0.3777, 0.8302], ["Al", 0.5966, 0.1454, 0.4903], ["O", 0.8379, 0.8399, 0.5153], ["O", 0.9309, 0.2573, 0.9461], ["O", 0.9952, 0.418, 0.794], ["Al", 0.7753, 0.6917, 0.8717], ["O", 0.2957, 0.9654, 0.6545], ["O", 0.9755, 0.4784, 0.4681], ["O", 0.3189, 0.7807, 0.453], ["O", 0.3691, 0.9205, 0.5218], ["O", 0.549, 0.7084, 0.529], ["O", 0.5272, 0.6461, 0.7871], ["Nb", 0.2537, 0.1983, 0.8493], ["Al", 0.4232, 0.5767, 0.9196], ["O", 0.9007, 0.9634, 0.8826], ["Nb", 0.7123, 0.8404, 0.7189], ["O", 0.0844, 0.6268, 0.9718], ["O", 0.305, 0.5249, 0.9466], ["O", 0.3973, 0.7889, 0.6048], ["O", 0.4837, 0.532, 0.4746], ["O", 0.2388, 0.2357, 0.7247], ["Al", 0.627, 0.4647, 0.8718], ["O", 0.1269, 0.0892, 0.8409], ["O", 0.6976, 0.6655, 0.4583], ["O", 0.8219, 0.4796, 0.9607], ["O", 0.3398, 0.1828, 0.8022], ["O", 0.2455, 0.1177, 0.5295], ["O", 0.6992, 0.4849, 0.5137], ["Nb", 0.1565, 0.9595, 0.8075], ["O", 0.4701, 0.7274, 0.9364], ["O", 0.1307, 0.543, 0.5674], ["O", 0.4231, 0.5347, 0.713], ["O", 0.8219, 0.2936, 0.4757], ["O", 0.7676, 0.3996, 0.8813], ["O", 0.2945, 0.9805, 0.9518], ["Al", 0.8168, 0.08, 0.8594], ["O", 0.3263, 0.2631, 0.5863], ["O", 0.1548, 0.3446, 0.5261], ["O", 0.0296, 0.9126, 0.5663], ["O", 0.906, 0.2037, 0.8471], ["Al", 0.3229, 0.0433, 0.4916], ["O", 0.903, 0.6994, 0.9013], ["O", 0.6688, 0.0111, 0.7251], ["O", 0.8372, 0.9043, 0.44], ["O", 0.6658, 0.604, 0.8516], ["Nb", 0.4136, 0.3838, 0.6089], ["O", 0.1821, 0.3413, 0.8378], ["O", 0.0132, 0.4861, 0.9045], ["O", 0.5823, 0.1417, 0.7921], ["O", 0.2401, 0.1028, 0.4516], ["O", 0.5363, 0.4809, 0.9113], ["Al", 0.2823, 0.5722, 0.5669], ["O", 0.0121, 0.1773, 0.7663], ["O", 0.0732, 0.0917, 0.6881], ["Al", 0.8606, 0.1853, 0.5166], ["Al", 0.6409, 0.3598, 0.5445], ["Al", 0.1441, 0.4519, 0.8042], ["Al", 0.6102, 0.6065, 0.4951], ["O", 0.1555, 0.5965, 0.82], ["Al", 0.8447, 0.4417, 0.4955], ["Nb", 0.3328, 0.3891, 0.722], ["O", 0.3631, 0.3603, 0.4503], ["O", 0.4346, 0.0832, 0.7215], ["Nb", 0.1718, 0.2188, 0.5622], ["O", 0.3274, 0.5425, 0.6168], ["O", 0.9807, 0.2177, 0.5528], ["Nb", 0.0684, 0.4107, 0.6558], ["O", 0.1419, 0.7173, 0.8954], ["O", 0.013, 0.8903, 0.8013], ["O", 0.5686, 0.3874, 0.5902], ["O", 0.2561, 0.8367, 0.8233], ["O", 0.7048, 0.1199, 0.8897], ["O", 0.5767, 0.9172, 0.5784], ["Al", 0.0094, 0.5847, 0.5975], ["O", 0.9663, 0.8347, 0.9626], ["O", 0.2262, 0.5336, 0.4906], ["Nb", 0.2124, 0.7123, 0.4877], ["O", 0.0878, 0.5913, 0.6436], ["O", 0.9386, 0.7173, 0.5848], ["O", 0.4983, 0.1842, 0.9405], ["O", 0.1159, 0.1196, 0.9764], ["O", 0.8486, 0.8372, 0.7465], ["O", 0.3025, 0.7268, 0.6769], ["O", 0.2124, 0.4647, 0.6834], ["O", 0.7294, 0.0801, 0.5106], ["O", 0.9354, 0.0679, 0.4823], ["Nb", 0.8547, 0.8707, 0.9249], ["Al", 0.9108, 0.346, 0.5739], ["Nb", 0.1396, 0.0043, 0.6482], ["O", 0.6501, 0.647, 0.9815], ["Al", 0.8603, 0.8736, 0.7989], ["O", 0.6565, 0.1361, 0.9854], ["O", 0.5263, 0.8933, 0.6694], ["O", 0.8151, 0.9569, 0.6009], ["Al", 0.9389, 0.8643, 0.6071], ["O", 0.4733, 0.0594, 0.4735], ["O", 0.6215, 0.0885, 0.6477], ["O", 0.7074, 0.7947, 0.9059]]}, "structure_after_r2scan": {"lattice_angstrom": [[11.336, 0.0, 0.0], [0.0, 11.336, 0.0], [0.0, 0.0, 33.491]], "sites_fractional": [["Ga", 0.9646, 0.998, 0.4307], ["Ga", 0.2624, 0.2296, 0.4261], ["Ga", 0.0208, 0.5209, 0.4219], ["Ga", 0.2361, 0.7374, 0.4056], ["Ga", 0.5141, 0.0334, 0.4193], ["Ga", 0.7491, 0.2422, 0.4248], ["Ga", 0.4621, 0.4619, 0.4233], ["Ga", 0.752, 0.752, 0.4229], ["As", 0.1276, 0.3656, 0.3856], ["As", 0.3803, 0.1327, 0.3758], ["As", 0.1133, 0.8931, 0.3826], ["As", 0.3771, 0.6093, 0.3764], ["As", 0.6282, 0.3802, 0.3851], ["As", 0.8764, 0.1293, 0.3812], ["As", 0.6162, 0.8728, 0.3832], ["As", 0.8789, 0.6296, 0.381], ["Ga", 0.0035, 0.253, 0.3391], ["Ga", 0.2497, 0.0029, 0.3382], ["Ga", 0.0012, 0.7554, 0.3385], ["Ga", 0.2427, 0.4891, 0.3377], ["Ga", 0.5089, 0.2572, 0.3374], ["Ga", 0.7467, 0.9974, 0.3399], ["Ga", 0.4999, 0.749, 0.3379], ["Ga", 0.752, 0.5046, 0.3394], ["As", 0.125, 0.125, 0.2962], ["As", 0.375, 0.375, 0.2962], ["As", 0.125, 0.625, 0.2962], ["As", 0.375, 0.875, 0.2962], ["As", 0.625, 0.125, 0.2962], ["As", 0.875, 0.375, 0.2962], ["As", 0.625, 0.625, 0.2962], ["As", 0.875, 0.875, 0.2962], ["Ga", 0.0, 0.0, 0.2539], ["Ga", 0.25, 0.25, 0.2539], ["Ga", 0.0, 0.5, 0.2539], ["Ga", 0.25, 0.75, 0.2539], ["Ga", 0.5, 0.0, 0.2539], ["Ga", 0.75, 0.25, 0.2539], ["Ga", 0.5, 0.5, 0.2539], ["Ga", 0.75, 0.75, 0.2539], ["As", 0.125, 0.375, 0.2116], ["As", 0.375, 0.125, 0.2116], ["As", 0.125, 0.875, 0.2116], ["As", 0.375, 0.625, 0.2116], ["As", 0.625, 0.375, 0.2116], ["As", 0.875, 0.125, 0.2116], ["As", 0.625, 0.875, 0.2116], ["As", 0.875, 0.625, 0.2116], ["Ga", 0.0, 0.25, 0.1692], ["Ga", 0.25, 0.0, 0.1692], ["Ga", 0.0, 0.75, 0.1692], ["Ga", 0.25, 0.5, 0.1692], ["Ga", 0.5, 0.25, 0.1692], ["Ga", 0.75, 0.0, 0.1692], ["Ga", 0.5, 0.75, 0.1692], ["Ga", 0.75, 0.5, 0.1692], ["As", 0.125, 0.125, 0.1269], ["As", 0.375, 0.375, 0.1269], ["As", 0.125, 0.625, 0.1269], ["As", 0.375, 0.875, 0.1269], ["As", 0.625, 0.125, 0.1269], ["As", 0.875, 0.375, 0.1269], ["As", 0.625, 0.625, 0.1269], ["As", 0.875, 0.875, 0.1269], ["Ga", 0.0046, 0.9948, 0.0862], ["Ga", 0.2494, 0.2553, 0.0816], ["Ga", 0.0045, 0.4945, 0.0843], ["Ga", 0.2573, 0.7471, 0.0856], ["Ga", 0.498, 0.0001, 0.0841], ["Ga", 0.7485, 0.2514, 0.0838], ["Ga", 0.4968, 0.4978, 0.0825], ["Ga", 0.7465, 0.7528, 0.0849], ["As", 0.1197, 0.3742, 0.0365], ["As", 0.3765, 0.1258, 0.0406], ["As", 0.1331, 0.871, 0.0449], ["As", 0.3683, 0.6229, 0.0399], ["As", 0.6198, 0.3701, 0.0387], ["As", 0.8838, 0.123, 0.046], ["As", 0.6116, 0.8658, 0.0416], ["As", 0.877, 0.6248, 0.047], ["Ga", 0.0142, 0.2156, 0.9972], ["Ga", 0.227, 0.0166, 0.0023], ["Ga", 0.0187, 0.7308, 0.0072], ["Ga", 0.2238, 0.5229, 0.9943], ["Ga", 0.5243, 0.2158, 0.9952], ["Ga", 0.7419, 0.0068, 0.0118], ["Ga", 0.5168, 0.7114, 0.9952], ["Ga", 0.7366, 0.5203, 0.0056], ["Al", 0.3652, 0.8102, 0.6553], ["Al", 0.5343, 0.0052, 0.6952], ["O", 0.4474, 0.2906, 0.7527], ["Al", 0.5528, 0.8053, 0.9073], ["O", 0.1118, 0.0747, 0.6038], ["O", 0.7608, 0.2732, 0.5547], ["O", 0.9203, 0.4209, 0.6168], ["O", 0.532, 0.7928, 0.8571], ["Al", 0.0698, 0.4711, 0.5165], ["Al", 0.8045, 0.954, 0.489], ["Nb", 0.5509, 0.5456, 0.7455], ["O", 0.5337, 0.9499, 0.9268], ["O", 0.3757, 0.5878, 0.8752], ["O", 0.7352, 0.8215, 0.6683], ["O", 0.2942, 0.1948, 0.9039], ["O", 0.0142, 0.8488, 0.6502], ["O", 0.5424, 0.2587, 0.5137], ["O", 0.6337, 0.1354, 0.4396], ["Al", 0.6438, 0.9783, 0.7844], ["Nb", 0.9798, 0.7859, 0.5307], ["Nb", 0.8873, 0.3769, 0.9238], ["O", 0.1161, 0.296, 0.6201], ["Nb", 0.4371, 0.7999, 0.555], ["Nb", 0.3835, 0.0528, 0.9202], ["O", 0.3927, 0.3286, 0.6632], ["O", 0.1024, 0.8393, 0.4956], ["O", 0.0352, 0.6368, 0.5118], ["Al", 0.0406, 0.6121, 0.9237], ["O", 0.002, 0.3011, 0.7001], ["Nb", 0.5879, 0.2709, 0.7881], ["Al", 0.6115, 0.7127, 0.8232], ["Al", 0.2274, 0.5767, 0.6589], ["O", 0.7812, 0.9802, 0.8122], ["Nb", 0.2469, 0.6604, 0.8556], ["Al", 0.3514, 0.4362, 0.4955], ["O", 0.2293, 0.4093, 0.764], ["O", 0.7588, 0.2487, 0.7818], ["O", 0.9214, 0.444, 0.5409], ["Nb", 0.6523, 0.9188, 0.6274], ["O", 0.637, 0.4134, 0.7539], ["O", 0.7806, 0.7387, 0.8299], ["Nb", 0.9139, 0.2482, 0.7998], ["Al", 0.3137, 0.0971, 0.7533], ["O", 0.6214, 0.8228, 0.7797], ["O", 0.7626, 0.9584, 0.9574], ["Al", 0.0745, 0.1785, 0.7216], ["Al", 0.6394, 0.068, 0.936], ["O", 0.3661, 0.4441, 0.5476], ["O", 0.3549, 0.0093, 0.8688], ["O", 0.1255, 0.6442, 0.4349], ["O", 0.6482, 0.6513, 0.7179], ["O", 0.2879, 0.6846, 0.5386], ["O", 0.2084, 0.9803, 0.7612], ["O", 0.5685, 0.3462, 0.835], ["Al", 0.5845, 0.1318, 0.4907], ["O", 0.828, 0.8307, 0.5184], ["O", 0.9295, 0.241, 0.9505], ["O", 0.9853, 0.3945, 0.7987], ["Al", 0.7763, 0.6671, 0.8768], ["O", 0.2734, 0.9354, 0.6543], ["O", 0.9646, 0.4635, 0.4698], ["O", 0.3068, 0.7708, 0.4557], ["O", 0.358, 0.9069, 0.5238], ["O", 0.5381, 0.6917, 0.5307], ["O", 0.5233, 0.6131, 0.7934], ["Nb", 0.2493, 0.161, 0.8511], ["Al", 0.4313, 0.5531, 0.9243], ["O", 0.9004, 0.9397, 0.8844], ["Nb", 0.707, 0.8077, 0.7234], ["O", 0.0899, 0.6154, 0.9748], ["O", 0.3149, 0.5025, 0.9524], ["O", 0.3806, 0.7619, 0.6051], ["O", 0.4731, 0.5226, 0.4752], ["O", 0.2289, 0.2048, 0.7256], ["Al", 0.6288, 0.4358, 0.8758], ["O", 0.1282, 0.0444, 0.8441], ["O", 0.6925, 0.6557, 0.4604], ["O", 0.8242, 0.4665, 0.9629], ["O", 0.3312, 0.1455, 0.8032], ["O", 0.2291, 0.0965, 0.5305], ["O", 0.6861, 0.4715, 0.5151], ["Nb", 0.1535, 0.9205, 0.8082], ["O", 0.474, 0.7059, 0.9399], ["O", 0.1184, 0.5233, 0.5676], ["O", 0.4129, 0.5071, 0.7186], ["O", 0.8094, 0.2817, 0.4771], ["O", 0.7717, 0.3749, 0.8842], ["O", 0.2963, 0.9647, 0.9552], ["Al", 0.8155, 0.0531, 0.8607], ["O", 0.3127, 0.2414, 0.5869], ["O", 0.1373, 0.3254, 0.5276], ["O", 0.0233, 0.8803, 0.572], ["O", 0.9082, 0.1736, 0.8481], ["Al", 0.3128, 0.0285, 0.4922], ["O", 0.9053, 0.6776, 0.9062], ["O", 0.6558, 0.9758, 0.7294], ["O", 0.832, 0.8912, 0.4414], ["O", 0.6654, 0.578, 0.8574], ["Nb", 0.3982, 0.3622, 0.6091], ["O", 0.1714, 0.2997, 0.8381], ["O", 0.0197, 0.4649, 0.9092], ["O", 0.5743, 0.1092, 0.7963], ["O", 0.2315, 0.0937, 0.453], ["O", 0.5439, 0.4547, 0.9171], ["Al", 0.2694, 0.5515, 0.5664], ["O", 0.0051, 0.1533, 0.7673], ["O", 0.0626, 0.063, 0.6892], ["Al", 0.8462, 0.1707, 0.5164], ["Al", 0.6251, 0.3455, 0.545], ["Al", 0.1377, 0.417, 0.8063], ["Al", 0.6005, 0.5946, 0.4955], ["O", 0.1646, 0.557, 0.8249], ["Al", 0.832, 0.4289, 0.4968], ["Nb", 0.323, 0.3595, 0.7226], ["O", 0.3557, 0.35, 0.4501], ["O", 0.4262, 0.0561, 0.7237], ["Nb", 0.1554, 0.1983, 0.5628], ["O", 0.3112, 0.5178, 0.6168], ["O", 0.9637, 0.1991, 0.5542], ["Nb", 0.0546, 0.388, 0.6572], ["O", 0.1493, 0.6906, 0.8974], ["O", 0.0093, 0.8505, 0.8053], ["O", 0.5539, 0.3687, 0.5916], ["O", 0.2593, 0.8043, 0.8251], ["O", 0.7047, 0.0968, 0.8909], ["O", 0.5584, 0.8951, 0.5819], ["Al", 0.9926, 0.5553, 0.5964], ["O", 0.9702, 0.8258, 0.9653], ["O", 0.214, 0.516, 0.4923], ["Nb", 0.1986, 0.6965, 0.488], ["O", 0.0732, 0.5653, 0.6431], ["O", 0.9204, 0.6881, 0.5856], ["O", 0.5008, 0.1675, 0.9412], ["O", 0.1246, 0.1167, 0.9812], ["O", 0.8453, 0.8065, 0.7498], ["O", 0.2908, 0.6978, 0.6783], ["O", 0.1988, 0.4418, 0.6853], ["O", 0.7163, 0.0654, 0.5111], ["O", 0.9239, 0.0563, 0.4838], ["Nb", 0.8559, 0.8522, 0.928], ["Al", 0.8937, 0.3263, 0.5747], ["Nb", 0.1185, 0.9768, 0.6472], ["O", 0.6561, 0.6429, 0.9874], ["Al", 0.8563, 0.8424, 0.802], ["O", 0.6594, 0.1264, 0.9867], ["O", 0.5078, 0.8665, 0.6701], ["O", 0.8001, 0.9214, 0.6042], ["Al", 0.9233, 0.8286, 0.6099], ["O", 0.4635, 0.0432, 0.4742], ["O", 0.6171, 0.058, 0.6524], ["O", 0.7093, 0.7723, 0.9105]]}, "definitions": "The barrier for holes is the channel's valence edge less the insulator's, and that for electrons is the insulator's conduction edge less the channel's. By our own rule, the glass's valence edge passes over one filled level for every 20 anions, which in oxides usually puts it 0.2 to 0.7 eV under the highest, and with nitrogen can put it further. Its conduction edge passes over up to as many empty levels that are spread over fewer than ten atoms.", "run_times": ["r²SCAN and HSE06 on the channel's crystal in our DFT code (8 atoms): 46 s on 16 vCPUs (Intel Xeon).", "melt, quench and vibrations of the glass with PET-MAD, 6 runs (110 atoms): 2,192 to 2,591 s each on 4 vCPUs (AMD EPYC).", "r²SCAN relaxation of the glass in our DFT code, 6 runs (110 atoms): 240 to 604 s each on 16 vCPUs (AMD EPYC, Intel Xeon).", "levels of the glass in our DFT code, once with HSE06 and twice with dielectric-dependent PBE0, 6 runs (110 atoms): 267 to 481 s each on 16 vCPUs (AMD EPYC, Intel Xeon).", "melt and quench of the insulator on the channel with PET-MAD, 10 runs (239 atoms): 715 to 1,659 s each on 16 vCPUs (AMD EPYC, Intel Xeon).", "r²SCAN relaxation of the stack in our DFT code, 10 runs (239 atoms): 242 to 901 s each on 16 vCPUs (Intel Xeon)."]}